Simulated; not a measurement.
{"formula": "C11H11N5O7", "space_group": "P-1", "property": "electric field gradients and quadrupole couplings", "method": {"name": "r²SCAN+rVV10", "program": "dft", "known_error": "In our tests on 74 crystals, 83 quadrupole couplings of various elements lay typically 10% from the measured ones, and within 25% four times in five, though small ones can be far off."}, "notes": ["The gradients are for atoms at rest. Vzz is the tensor's principal value of largest size. A coupling is the size of eQVzz/h, for the isotope's tabulated quadrupole moment Q (Stone, IAEA, INDC(NDS)-0833, 2021). A site's number counts its element's sites in the structure's order.", "Our tests had no ²H, and no ¹⁴N in a molecule. Where water or a CH₃, NH₃ or NH₄ group turns, a measured coupling is an average, and can be far smaller."], "caution": "The crystal's structure or ground state is in some doubt; see the notes after the results.", "values": {"sites": {"C1": {"Vzz_1e21_V_per_m2": 4.26, "asymmetry": 0.15}, "C2": {"Vzz_1e21_V_per_m2": -2.19, "asymmetry": 0.15}, "C3": {"Vzz_1e21_V_per_m2": 4.11, "asymmetry": 0.06}, "C4": {"Vzz_1e21_V_per_m2": -2.63, "asymmetry": 0.41}, "C5": {"Vzz_1e21_V_per_m2": -2.65, "asymmetry": 0.37}, "C6": {"Vzz_1e21_V_per_m2": 3.09, "asymmetry": 0.06}, "C7": {"Vzz_1e21_V_per_m2": 2.71, "asymmetry": 0.61}, "C8": {"Vzz_1e21_V_per_m2": 2.63, "asymmetry": 0.68}, "C9": {"Vzz_1e21_V_per_m2": 4.02, "asymmetry": 0.23}, "C10": {"Vzz_1e21_V_per_m2": 3.83, "asymmetry": 0.19}, "C11": {"Vzz_1e21_V_per_m2": 2.6, "asymmetry": 0.6}, "H1": {"Vzz_1e21_V_per_m2": 2.73, "asymmetry": 0.08, "isotope": "2H", "quadrupole_coupling_size_MHz": 0.188, "highest_NQR_line_MHz": 0.145}, "H2": {"Vzz_1e21_V_per_m2": 2.57, "asymmetry": 0.09, "isotope": "2H", "quadrupole_coupling_size_MHz": 0.178, "highest_NQR_line_MHz": 0.137}, "H3": {"Vzz_1e21_V_per_m2": 2.6, "asymmetry": 0.1, "isotope": "2H", "quadrupole_coupling_size_MHz": 0.18, "highest_NQR_line_MHz": 0.14}, "H4": {"Vzz_1e21_V_per_m2": 2.69, "asymmetry": 0.1, "isotope": "2H", "quadrupole_coupling_size_MHz": 0.186, "highest_NQR_line_MHz": 0.144}, "H5": {"Vzz_1e21_V_per_m2": 2.74, "asymmetry": 0.1, "isotope": "2H", "quadrupole_coupling_size_MHz": 0.189, "highest_NQR_line_MHz": 0.147}, "H6": {"Vzz_1e21_V_per_m2": 2.76, "asymmetry": 0.1, "isotope": "2H", "quadrupole_coupling_size_MHz": 0.191, "highest_NQR_line_MHz": 0.148}, "H7": {"Vzz_1e21_V_per_m2": 2.77, "asymmetry": 0.09, "isotope": "2H", "quadrupole_coupling_size_MHz": 0.192, "highest_NQR_line_MHz": 0.148}, "H8": {"Vzz_1e21_V_per_m2": 2.83, "asymmetry": 0.08, "isotope": "2H", "quadrupole_coupling_size_MHz": 0.196, "highest_NQR_line_MHz": 0.151}, "H9": {"Vzz_1e21_V_per_m2": 2.84, "asymmetry": 0.1, "isotope": "2H", "quadrupole_coupling_size_MHz": 0.196, "highest_NQR_line_MHz": 0.152}, "H10": {"Vzz_1e21_V_per_m2": 2.8, "asymmetry": 0.01, "isotope": "2H", "quadrupole_coupling_size_MHz": 0.193, "highest_NQR_line_MHz": 0.145}, "H11": {"Vzz_1e21_V_per_m2": 2.8, "asymmetry": 0.02, "isotope": "2H", "quadrupole_coupling_size_MHz": 0.194, "highest_NQR_line_MHz": 0.146}, "O1": {"Vzz_1e21_V_per_m2": -22.7, "asymmetry": 0.69, "isotope": "17O", "quadrupole_coupling_size_MHz": 14.0, "highest_NQR_line_MHz": 3.91}, "O2": {"Vzz_1e21_V_per_m2": -16.9, "asymmetry": 0.13, "isotope": "17O", "quadrupole_coupling_size_MHz": 10.5, "highest_NQR_line_MHz": 3.13}, "O3": {"Vzz_1e21_V_per_m2": -21.6, "asymmetry": 0.78, "isotope": "17O", "quadrupole_coupling_size_MHz": 13.4, "highest_NQR_line_MHz": 3.67}, "O4": {"Vzz_1e21_V_per_m2": -22.9, "asymmetry": 0.6, "isotope": "17O", "quadrupole_coupling_size_MHz": 14.2, "highest_NQR_line_MHz": 4.01}, "O5": {"Vzz_1e21_V_per_m2": -21.4, "asymmetry": 0.79, "isotope": "17O", "quadrupole_coupling_size_MHz": 13.2, "highest_NQR_line_MHz": 3.63}, "O6": {"Vzz_1e21_V_per_m2": -21.8, "asymmetry": 0.74, "isotope": "17O", "quadrupole_coupling_size_MHz": 13.5, "highest_NQR_line_MHz": 3.73}, "O7": {"Vzz_1e21_V_per_m2": -21.7, "asymmetry": 0.76, "isotope": "17O", "quadrupole_coupling_size_MHz": 13.4, "highest_NQR_line_MHz": 3.69}, "N1": {"Vzz_1e21_V_per_m2": -3.92, "asymmetry": 0.04, "Vzz_axis": "at 90° to its shortest bond (to C)", "isotope": "14N", "quadrupole_coupling_size_MHz": 1.94, "highest_NQR_line_MHz": 1.47}, "N2": {"Vzz_1e21_V_per_m2": -4.27, "asymmetry": 0.0, "Vzz_axis": "at 89° to its shortest bond (to C)", "isotope": "14N", "quadrupole_coupling_size_MHz": 2.11, "highest_NQR_line_MHz": 1.58}, "N3": {"Vzz_1e21_V_per_m2": -2.06, "asymmetry": 0.33, "Vzz_axis": "at 61° to its shortest bond (to O)", "isotope": "14N", "quadrupole_coupling_size_MHz": 1.02, "highest_NQR_line_MHz": 0.847}, "N4": {"Vzz_1e21_V_per_m2": -1.98, "asymmetry": 0.29, "Vzz_axis": "at 59° to its shortest bond (to O)", "isotope": "14N", "quadrupole_coupling_size_MHz": 0.98, "highest_NQR_line_MHz": 0.805}, "N5": {"Vzz_1e21_V_per_m2": -2.07, "asymmetry": 0.36, "Vzz_axis": "at 61° to its shortest bond (to O)", "isotope": "14N", "quadrupole_coupling_size_MHz": 1.02, "highest_NQR_line_MHz": 0.858}}}, "structure": {"cell": {"a": 6.921, "b": 9.456, "c": 10.212, "alpha": 79.78, "beta": 81.69, "gamma": 85.36}, "sites": [["C", "2i", 0.0343, 0.4469, 0.3627], ["C", "2i", 0.0607, 0.2809, 0.1986], ["C", "2i", 0.1271, 0.1651, 0.9962], ["C", "2i", 0.2012, 0.4866, 0.1237], ["C", "2i", 0.2287, 0.4075, 0.0226], ["C", "2i", 0.2379, 0.9619, 0.4628], ["C", "2i", 0.2754, 0.0951, 0.5077], ["C", "2i", 0.3352, 0.955, 0.3259], ["C", "2i", 0.3927, 0.1981, 0.4313], ["C", "2i", 0.4463, 0.0607, 0.2489], ["C", "2i", 0.4764, 0.1812, 0.3028], ["H", "2i", 0.0071, 0.1914, 0.9361], ["H", "2i", 0.0154, 0.805, 0.7347], ["H", "2i", 0.0474, 0.6391, 0.5738], ["H", "2i", 0.0571, 0.4538, 0.6501], ["H", "2i", 0.1021, 0.0654, 0.0663], ["H", "2i", 0.1633, 0.4654, 0.4056], ["H", "2i", 0.2637, 0.1544, 0.9303], ["H", "2i", 0.2472, 0.5916, 0.1285], ["H", "2i", 0.2996, 0.432, 0.9208], ["H", "2i", 0.4227, 0.2908, 0.472], ["H", "2i", 0.5137, 0.0497, 0.1485], ["O", "2i", 0.0997, 0.0317, 0.7183], ["O", "2i", 0.1361, 0.867, 0.5299], ["O", "2i", 0.2249, 0.2396, 0.6696], ["O", "2i", 0.2848, 0.7146, 0.3407], ["O", "2i", 0.3431, 0.8422, 0.1426], ["O", "2i", 0.324, 0.73, 0.8877], ["O", "2i", 0.3814, 0.6024, 0.7275], ["N", "2i", 0.0964, 0.4052, 0.2319], ["N", "2i", 0.1409, 0.2799, 0.0718], ["N", "2i", 0.194, 0.1234, 0.6393], ["N", "2i", 0.319, 0.829, 0.2665], ["N", "2i", 0.4022, 0.7103, 0.7755]], "relaxed_in": "r²SCAN+rVV10", "starting_structure": "a measured one from the Crystallography Open Database"}, "ground_state": {"method": "r²SCAN+rVV10", "program": "dft", "energy_above_hull_meV_per_atom": 494, "magnetic_order": "none"}, "notes_on_the_results": {"notes": ["By Löwdin's projections, N1's p orbital along the axis of Vzz holds 1.42 electrons, and the two across it 1.20 each on average; N2's p orbital along the axis of Vzz holds 1.43 electrons, and the two across it 1.20 each on average; N5's p orbital along the axis of Vzz holds 1.13 electrons, and the two across it 1.07 each on average. These counts move charge from anions to cations, so they compare only between sites with like neighbours, and to about 0.03 electron. In our tests such counts followed large changes of a gradient, but not always those of about 10%.", "The remaining notes are on the crystal's structure and ground state.", "Its volume ends 6% smaller than in the measured structure from which it began. The calculation leaves out thermal and zero-point expansion.", "In our tests on crystals of molecules, so narrow a gap in r²SCAN+rVV10 was typically 25 to 40% narrower than HSE06's, which may itself be too narrow."]}, "run_times": {"this_property": ["r²SCAN+rVV10 single point with electric field gradients (68 atoms, 64 k-points): 25 s on 16 vCPUs (AMD EPYC).", "r²SCAN+rVV10 single point (68 atoms, 64 k-points): 29 s on 16 vCPUs (AMD EPYC).", "Together these used 14 vCPU-minutes."]}}